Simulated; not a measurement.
{"formula": "Sr2Bi2O2Se3", "space_group": "C2/m", "property": "point defect", "of": {"defect": "O on Se's site", "site": ["Se", "4i", 0.3714, 0, 0.2858]}, "method": {"name": "HSE06 supercell at one k-point, with the atoms held where r²SCAN left them after a search in PBEsol, and corrected for its size", "program": "VASP 6.6.1, with our DFT code for the band gap and the permittivities, and pydefect 0.10.1 for the correction", "known_error": "This sort of defect wasn't checked systematically, but donors' levels deeper than 0.1 eV were 0.3 eV from measured ones on average, and anion vacancies' 0.5 eV."}, "notes": ["An electron that might trap itself beside it wasn't sought. Only the nearest neighbours are listed, so longer bonds may be left out.", "The remaining notes are on the crystal's structure and ground state.", "Without spin–orbit coupling, the gap in r²SCAN of a compound of Pb, Bi or Po can be far wider than the real one, as it is in PbTe and Bi₂Te₃.", "With spin–orbit coupling a gap in r²SCAN is usually too narrow, so it needn't be nearer the real one than the gap without."], "caution": "Some of these results are doubtful; see the notes after them.", "values": {"host_band_gap_eV": 1.69, "stable_charges": [2, 0, -2], "further_charges_may_be_stable": true, "transition_levels": [{"charges": "+2/0", "above_valence_band_eV": 0.16, "below_conduction_band_eV": 1.53}, {"charges": "0/-2", "above_valence_band_eV": 1.33, "below_conduction_band_eV": 0.36}]}, "structure": {"cell": {"a": 13.566, "b": 4.101, "c": 9.581, "beta": 123.17}, "sites": [["Sr", "4i", 0.1069, 0, 0.3977], ["Bi", "4i", 0.3086, 0, 0.8624], ["O", "4i", 0.3126, 0, 0.6479], ["Se", "2a", 0, 0, 0], ["Se", "4i", 0.3714, 0, 0.2858]], "relaxed_in": "r²SCAN", "starting_structure": "a measured one from the Crystallography Open Database"}, "ground_state": {"method": "r²SCAN", "program": "our DFT code", "energy_above_hull_meV_per_atom": 0, "magnetic_order": "none"}, "notes_on_the_results": {"notes": ["Charges from +2 to −2 were calculated, in a supercell of 54 atoms whose images lie 10.2 Å apart. There, at one mean-value k-point, away from Γ, VASP relaxed 19 defect structures with PBEsol, and then, with r²SCAN, the best at each charge that the defect held. A relaxation stops, often at its first step in the second functional, once it is predicted to gain under 4 meV more in the first or 8 meV in the second, and that gain is counted. One that runs out of steps may have up to 50 meV left. The size correction (after Kumagai and Oba) uses a static permittivity of 12 to 83 by axis. Of two sites it is on the one that is lowest at a charge of 0, by 0.22 eV in PBEsol. Its other charges were started only there, and on another site its levels may differ.", "VASP then ran HSE06 on four of the defect's structures and on the perfect cell, with the atoms held. Those are the states that were stable in r²SCAN or might become so, and the hybrid hasn't tested any other charge. The valence-band top is the perfect cell's highest level, moved by r²SCAN's step from its k-point to the true top, and the gap of 1.7 eV is HSE06's by our DFT code. These values leave out spin–orbit coupling, which narrows the ground state's gap by 0.45 eV.", "As the Fermi level rises through the gap, the defect's charge goes from +2 to 0, then −2. (+2/0) lies 0.16 eV above the valence-band top and 1.53 eV below the conduction-band bottom. It takes more than one electron at once, and there the charge +1 lies at most 0.16 eV higher (which is what a free hole adds to the charge of 0), so the size of any negative U isn't known. (0/−2) lies 1.33 eV above the valence-band top and 0.36 eV below the conduction-band bottom. It takes more than one electron at once (negative U), and there the charge −1 lies 0.22 eV higher.", "Counting from the valence-band top, the study from r²SCAN's energies, in the same gap, has (+2/0) at 0.02 eV; (0/−2) at 1.29 eV.", "At a charge of 0, it has 2 Bi at 2.18 Å, where Se had 2 Bi at 2.90 Å and 4 Sr at 3.44 to 3.54 Å (of which 4 Sr are now 3.83 to 4.10 Å away), and lies 0.8 Å off the site. At a charge of −2, it has 1 Bi at 2.09 Å and 2 Sr at 2.43 to 2.48 Å, where Se had 2 Bi at 2.90 Å and 4 Sr at 3.44 to 3.54 Å (of which 2 Sr are now 4.06 to 4.16 Å away and 1 Bi is now 4.08 Å away), and lies 1.5 Å off the site, and one Bi atom has moved 0.8 Å towards the defect's site. At a charge of +2, it has 2 Bi at 2.17 Å and 1 Sr at 3.70 Å, where Se had 2 Bi at 2.90 Å and 4 Sr at 3.44 to 3.54 Å (of which 3 Sr are now 3.75 to 4.12 Å away), and lies 0.7 Å off the site, and two Se have formed a bond of 2.46 Å.", "That near the valence-band top, and at so high a charge, (+2/0) may not lie in the gap at all, given the error of the correction for the cell's size.", "The remaining notes are on the crystal's structure and ground state.", "The crystal's relaxation began in space group P2_1/c with 18 atoms in the primitive cell, and ended within 0.03 Å of the higher symmetry of space group C2/m."]}, "run_times": {"this_property": ["Our DFT code, r²SCAN single point (9 atoms, 48 k-points): 8 s on 4 vCPUs (AMD EPYC).", "Our DFT code, HSE06 single point with band energies (9 atoms, 81 k-points, bands at 5 k-points): 2.6 min on 16 vCPUs (AMD EPYC).", "Our DFT code, r²SCAN single point with band energies (9 atoms, 108 k-points, bands at 4 k-points): 24 s on 4 vCPUs (AMD EPYC).", "Our DFT code, r²SCAN DFPT Γ-point phonons, permittivity and Born charges with their ground state (9 atoms, 81 k-points, 375-point k-mesh for the density and further k-points of its own for the field's response): 1.9 min on 16 vCPUs (AMD EPYC).", "pydefect, finite-size charge corrections, 20 runs: 3 to 4 s each on 4 vCPUs (AMD EPYC), summing to 65 s.", "Its runs, timed or not, include those on the perfect crystal, and the semilocal search for the defect's structures."]}}